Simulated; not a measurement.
{"formula": "Cu3NbTe4", "space_group": "P-43m", "property": "point defect", "of": {"defect": "interstitial H"}, "method": {"name": "HSE06 supercell at one k-point, with the atoms held where r²SCAN+rVV10 left them after a search in PBEsol, and corrected for its size", "program": "VASP 6.6.1, with our DFT code for the band gap and the permittivities, and pydefect 0.10.1 for the correction", "known_error": "Hydrogen's levels were 0.09 eV from measured ones on average in eight semiconductors."}, "notes": ["Charges from +1 to −1 were calculated, in a supercell of 48 atoms whose images lie 10.2 Å apart. There, at one mean-value k-point, away from Γ, VASP relaxed eleven defect structures with PBEsol, and then, with r²SCAN+rVV10, the best at each charge that the defect held. A relaxation stops, often at its first step in the second functional, once it is predicted to gain under 4 meV more in the first or 8 meV in the second, and that gain is counted. One that runs out of steps may have up to 50 meV left. The size correction (after Kumagai and Oba) uses a static permittivity of 9.8.", "Only its likeliest places were calculated, so a lower one may have been missed. Only the nearest neighbours are listed, so longer bonds may be left out.", "The remaining notes are on the crystal's structure and ground state.", "r²SCAN+rVV10 puts Cu's and Ag's filled d levels too high, so such a compound's gap is typically 0.6 to 1.1 eV too narrow, and can close."], "caution": "Some of these results are doubtful; see the notes after them.", "structure": {"cell": {"a": 5.906}, "sites": [["Cu", "3c", 0, 0.5, 0.5], ["Nb", "1b", 0.5, 0.5, 0.5], ["Te", "4e", 0.2408, 0.2408, 0.2408]], "relaxed_in": "r²SCAN+rVV10", "starting_structure": "a calculated one from the Materials Project"}, "values": {"host_band_gap_eV": 1.52, "stable_charges": [1, 0, -1], "transition_levels": [{"charges": "+1/0", "above_valence_band_eV": 0.59, "below_conduction_band_eV": 0.93}, {"charges": "0/-1", "above_valence_band_eV": 0.76, "below_conduction_band_eV": 0.77}]}, "ground_state": {"method": "r²SCAN+rVV10", "program": "our DFT code", "energy_above_hull_meV_per_atom": 0, "magnetic_order": "none"}, "notes_on_the_results": {"notes": ["VASP then ran HSE06 on three of the defect's structures and on the perfect cell, with the atoms held. Those are the states that were stable in r²SCAN or might become so, and the hybrid hasn't tested any other charge. The valence-band top is the perfect cell's highest level, moved by r²SCAN's step from its k-point to the true top, and the gap of 1.5 eV is HSE06's by our DFT code. These values leave out spin–orbit coupling, which narrows the ground state's gap by 0.08 eV.", "As the Fermi level rises through the gap, the defect's charge goes from +1 to 0, then −1. (+1/0) lies 0.59 eV above the valence-band top and 0.93 eV below the conduction-band bottom. (0/−1) lies 0.76 eV above the valence-band top and 0.77 eV below the conduction-band bottom.", "Counting from the valence-band top, the study from r²SCAN+rVV10's energies, in the same gap, has (+1/0) at 0.59 eV; (0/−1) at 0.89 eV.", "At a charge of +1, it has 1 Cu at 1.61 Å and 1 Te at 1.87 Å. At a charge of 0, with one unpaired electron and 65% of the atoms' spin on one Cu, three Te and one H, it has 1 Cu at 1.68 Å and 1 Nb at 1.91 Å. At a charge of −1, it has 1 Nb at 1.80 Å.", "The charge 0 is stable by only 0.09 eV, which is within this method's error, so it may not be stable at all."]}, "run_times": {"this_property": ["Our DFT code, r²SCAN single point, 2 runs (8 atoms): 13 s (256 k-points) and 15 s (54 k-points) on 4 vCPUs.", "Our DFT code, r²SCAN single point with band energies, 3 runs (8 atoms): from 7 s (54 k-points, bands at 19 k-points) to 11 s (5×5×5 k-mesh, bands at 4 k-points) on 4 vCPUs (Intel Xeon), summing to 26 s.", "Our DFT code, HSE06 single point with band energies (8 atoms, 5×5×5 k-mesh, bands at 5 k-points): 77 s on 16 vCPUs (AMD EPYC).", "Our DFT code, r²SCAN DFPT Γ-point phonons, permittivity and Born charges with their ground state (8 atoms, 5×5×5 k-mesh, further k-points of its own for the field's response): 90 s on 16 vCPUs (AMD EPYC).", "pydefect, finite-size charge corrections, 13 runs: 2 to 4 s each on 4 vCPUs, summing to 33 s.", "Its runs, timed or not, include those on the perfect crystal, and the semilocal search for the defect's structures."]}}